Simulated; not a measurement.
{"formula": "Co2AlSi2", "space_group": "P-3m1", "property": "orbital make-up of the electronic states", "method": {"name": "r²SCAN, with Löwdin's projections of the states", "program": "our DFT code", "known_error": "In our tests on 61 crystals, our DFT code and VASP agreed within 0.05 eV on a centre and 1 point on a share nine times in ten, but another choice of orbitals often changes a share by 10 to 60% of itself, and typically moves a centre by 0.1 eV, or by 0.3 for an early metal's d and 0.7 for a metal's p."}, "notes": ["Our DFT code projects the states on free atoms' orbitals, made orthogonal by Löwdin's method, and our own script averages over energy, so counts and shares are approximate.", "A shell's centre is the mean energy of the middle 80% of its filled states, over all its element's atoms, and its marks are the means around their 10% and 90% points. Its count includes its share of the bonds, so a formally empty shell has one too.", "Energies are from the Fermi level, and states are counted down to −12 eV, or −17 for Al 3p and Si 3p. A shell may have gaps between its marks, so its centre is a mean and needn't be a level. Weight in a distant band can pull a mark far out, and the centre too.", "Densities of states are of both spins, and are converged to about 5%, except beside narrow peaks and in dips. Those at the Fermi level are averaged over about 0.1 eV, so beside a steep edge they take in its tail.", "The rest of the states lies in shells that aren't named, such as most elements' outer s, or in no orbital, as between the atoms. Most metals' empty p shells aren't projected on, so their neighbours' counts and shares take in part of that weight.", "The remaining notes are on the crystal's structure and ground state.", "A real form can lie above another if it is made at high pressure or temperature. DFT can also misrank two forms, as r²SCAN puts rutile above anatase, and hcp Co above bcc.", "r²SCAN puts the magnetic metals Cr, Fe and Co too low in energy beside many of their compounds, so one that has been made can seem unstable, most of all where that element is among its competing phases."], "structure": {"cell": {"a": 3.894, "c": 4.583}, "sites": [["Co", "2d", "1/3", "2/3", 0.1618], ["Al", "1a", 0, 0, 0], ["Si", "2d", "1/3", "2/3", 0.6519]], "relaxed_in": "r²SCAN", "starting_structure": "a calculated one from the Materials Project"}, "values": {"filled_shells": {"Co 3d": {"electrons_per_atom": 8.1, "centre_eV": -2.12, "lower_mark_eV": -4.6, "upper_mark_eV": -0.8}, "Al 3p": {"electrons_per_atom": 2.2, "centre_eV": -4.88, "lower_mark_eV": -10.6, "upper_mark_eV": -1.1}, "Si 3p": {"electrons_per_atom": 2.8, "centre_eV": -4.77, "lower_mark_eV": -8.7, "upper_mark_eV": -1.6}}, "states_at_the_fermi_level_per_eV_per_atom": 0.28, "mean_states_per_eV_per_atom_in_ranges_from_the_fermi_level": {"−1.5 to 0 eV": 0.97, "−0.3 to 0 eV": 0.35, "0 to 0.3 eV": 0.24, "0 to 1.5 eV": 0.23}, "shares_at_the_fermi_level_percent": {"Co 3d": 62, "Si 3p": 17, "Al 3p": 8, "the rest": 12}, "states_at_the_fermi_level_per_eV_per_atom_of_its_element": {"Co 3d": 0.44, "Al 3p": 0.12, "Si 3p": 0.12}}, "ground_state": {"method": "r²SCAN", "program": "our DFT code", "energy_above_hull_meV_per_atom": 31, "magnetic_order": "none"}, "notes_on_the_results": {"notes": ["Within 1.5 eV of the Fermi level the density of states, per eV and atom and averaged over about 0.1 eV, is highest (2.41) at −1.45 eV. It stays above half of that from −1.78 to −1.18 eV. Within 1.5 eV of the Fermi level it is lowest (0.16) at +0.55 eV.", "The remaining notes are on the crystal's structure and ground state.", "The crystal lies 31 meV per atom above another structure of this formula, one from our own calculations in space group P3m1."]}, "run_times": {"this_property": ["Our DFT code, r²SCAN single point with density of states (5 atoms, 968 k-points, 5,054-point k-mesh for the density of states): 10 s on 4 vCPUs (AMD EPYC)."]}}